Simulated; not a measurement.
{"formula": "InGa3N4", "space_group": "P3m1", "property": "point defect", "of": {"defect": "N on Ga's site", "site": ["Ga", "1b", "1/3", "2/3", 0.7387]}, "method": {"name": "HSE06 supercell at one k-point, with the atoms held where r²SCAN left them after a search in PBEsol, and corrected for its size", "program": "VASP 6.6.1, with our DFT code for the band gap and the permittivities, and pydefect 0.10.1 for the correction"}, "notes": ["Only the nearest neighbours are listed, so longer bonds may be left out."], "caution": "Some of these results are doubtful; see the notes after them.", "values": {"host_band_gap_eV": 1.86, "stable_charges": [2, 1, 0], "further_charges_may_be_stable": true, "transition_levels": [{"charges": "+2/+1", "above_valence_band_eV": 1.11, "below_conduction_band_eV": 0.75}, {"charges": "+1/0", "above_valence_band_eV": 1.18, "below_conduction_band_eV": 0.68}]}, "structure": {"cell": {"a": 3.267, "c": 10.718}, "sites": [["In", "1a", 0, 0, 0], ["Ga", "1a", 0, 0, 0.4997], ["Ga", "1b", "1/3", "2/3", 0.2605], ["Ga", "1b", "1/3", "2/3", 0.7387], ["N", "1a", 0, 0, 0.2031], ["N", "1a", 0, 0, 0.6814], ["N", "1b", "1/3", "2/3", 0.4422], ["N", "1b", "1/3", "2/3", 0.9181]], "relaxed_in": "r²SCAN", "starting_structure": "a calculated one from the Alexandria database"}, "ground_state": {"method": "r²SCAN", "program": "our DFT code", "energy_above_hull_meV_per_atom": 64, "magnetic_order": "none"}, "notes_on_the_results": {"notes": ["Charges from +2 to 0 were calculated, in a supercell of 72 atoms whose images lie 9.8 Å apart. There, at one mean-value k-point, away from Γ, VASP relaxed 16 defect structures with PBEsol, and then, with r²SCAN, the best at each charge that the defect held. A relaxation stops, often at its first step in the second functional, once it is predicted to gain under 4 meV more in the first or 8 meV in the second, and that gain is counted. One that runs out of steps may have up to 50 meV left. The size correction (after Kumagai and Oba) uses a static permittivity of 10.8 to 11.2 by axis. Of three sites it is on the one that is lowest at a charge of +2, by 0.65 and 1.62 eV in PBEsol. Its other charges were started only there, and on another site its levels may differ.", "VASP then ran HSE06 on three of the defect's structures and on the perfect cell, with the atoms held. Those are the states that were stable in r²SCAN or might become so, and the hybrid hasn't tested any other charge. The valence-band top is the perfect cell's highest level, moved by r²SCAN's step from its k-point to the true top, and the gap of 1.9 eV is HSE06's by our DFT code.", "As the Fermi level rises through the gap, the defect's charge goes from +2 to +1, then 0. (+2/+1) lies 1.11 eV above the valence-band top and 0.75 eV below the conduction-band bottom. (+1/0) lies 1.18 eV above the valence-band top and 0.68 eV below the conduction-band bottom. No negative state was found to be stable in the gap.", "Counting from the valence-band top, the study from r²SCAN's energies, in the same gap, has (+2/0) at 0.99 eV.", "At a charge of +2, it has 3 N at 1.31 to 1.44 Å, where Ga had 4 N at 1.92 to 1.98 Å (of which 1 N is now 2.40 Å away), and lies 0.6 Å off the site, and one N atom has moved 2.3 Å off its site, and two N have formed a bond of 1.38 Å. At a charge of +1, with one unpaired electron and 64% of the atoms' spin on two N, it has 3 N at 1.36 to 1.50 Å, where Ga had 4 N at 1.92 to 1.98 Å (of which 1 N is now 2.46 Å away), and lies 0.5 Å off the site, and one N atom has moved 2.0 Å off its site, and two N have formed a bond of 1.44 Å. At a charge of 0, it has 3 N at 1.32 to 1.68 Å, where Ga had 4 N at 1.92 to 1.98 Å (of which 1 N is now 2.50 Å away), and lies 0.4 Å off the site, and one N atom has moved 1.8 Å off its site, and two N have formed a bond of 1.50 Å.", "At a charge of +2, HSE06 leaves a force of 1.5 eV/Å, net of any in the perfect cell, on an atom, so that state might gain up to some tenths of an eV by relaxing.", "No run was made at a negative charge, since the search stops where PBEsol shows no level of the defect's own for more electrons, so such a state isn't ruled out.", "The charge +1 is stable by only 0.03 eV, which is within this method's error, so it may not be stable at all.", "The remaining notes are on the crystal's structure and ground state.", "At its size, the gap in r²SCAN is typically 20 to 40% too narrow, by our tests, and can be under half the real one."], "on_the_method": {"known_error": "This sort of defect wasn't checked systematically, but donors' levels deeper than 0.1 eV were 0.3 eV from measured ones on average, and anion vacancies' 0.5 eV."}}, "run_times": {"this_property": ["Our DFT code, r²SCAN single point (8 atoms, 144 k-points): 4 s on 4 vCPUs (AMD EPYC).", "Our DFT code, HSE06 single point (8 atoms, 192 k-points): 21 s on 16 vCPUs (AMD EPYC).", "Our DFT code, r²SCAN single point with band energies (8 atoms, 225 k-points, bands at 4 k-points): 5 s on 4 vCPUs (AMD EPYC).", "Our DFT code, r²SCAN DFPT Γ-point phonons, permittivity and Born charges with their ground state (8 atoms, 225 k-points, 972-point k-mesh for the density and further k-points of its own for the field's response): 68 s on 16 vCPUs (AMD EPYC).", "pydefect, finite-size charge corrections, 13 runs: 2 to 3 s each on 4 vCPUs (AMD EPYC), summing to 29 s.", "Its runs, timed or not, include those on the perfect crystal, and the semilocal search for the defect's structures."]}}